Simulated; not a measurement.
{"formula": "Rb3Y2NpTe6", "space_group": "C2/m", "property": "magnetic ordering temperature, exchange couplings and magnons", "method": {"name": "r²SCAN linear response, with a classical Monte Carlo", "program": "The DFT code and UppASD 6.0.2", "known_error": "Our tests had too few crystals with such spins to give its error."}, "notes": ["These values belong to the calculated collinear order, which may well not be the real one, and another order would have others.", "The spins are turned slightly, with all the electrons free to relax, and the energy is mapped on E = −Σ J e·e over pairs of unit vectors, so a positive J favours parallel spins.", "The response is on a k-mesh of 45 points, with 132 empty bands and a smearing of 0.05 eV.", "The Curie–Weiss temperature is much rougher than an ordering temperature, and can have the wrong sign where couplings compete.", "With the same couplings, quantum spins S would have mean-field and Curie–Weiss temperatures (S + 1)/S times as large as these classical ones.", "The remaining notes are on the crystal's structure and ground state.", "A partly filled 5f shell has several states in r²SCAN, and a calculation can end in one that is up to 0.1 eV per atom above the lowest, with another gap and another ranking of the magnetic orders.", "The ground state's moments on neptunium are the spins alone, without the orbital moments that spin–orbit coupling brings. The real moments on neptunium, and their order, may be quite different, or they may vanish.", "With moments on an open 5f shell, the gap in r²SCAN+rVV10 was typically one to two thirds of HSE06's in our tests, both without spin–orbit coupling, which may narrow them.", "With spin–orbit coupling a gap in r²SCAN+rVV10 is usually too narrow, so it needn't be nearer the real one than the gap without.", "r²SCAN+rVV10 can choose the wrong magnetic order, or give one to a crystal that really has none."], "caution": "Some of these results are doubtful; see the notes after them.", "structure": {"cell": {"a": 7.859, "b": 13.571, "c": 8.826, "beta": 107.15}, "sites": [["Rb", "2a", 0, 0, 0], ["Rb", "4g", 0, 0.3352, 0], ["Y", "4h", 0, 0.1667, 0.5], ["Np", "2d", 0, 0.5, 0.5], ["Te", "4i", 0.2277, 0, 0.7028], ["Te", "8j", 0.2383, 0.3305, 0.7039]], "relaxed_in": "r²SCAN+rVV10", "starting_structure": "a calculated one from the Alexandria database"}, "values": {"curie_temperature_K": null}, "ground_state": {"method": "r²SCAN+rVV10", "program": "dft", "energy_above_hull_meV_per_atom": 2, "magnetic_order": "ferromagnetic", "kind_of_order_is_decided_in_this_method": false}, "notes_on_the_results": {"notes": ["Because of the f moments of Np, none of the figures below is given as a value.", "In this calculation it is an insulator. Its spins are Np 4.00 μB, with what they induce around them. Spin–orbit coupling is left out, and the functional describes the f moments of Np badly, so what follows may be far from the truth.", "The chief couplings in meV, each with the first atom's number of such neighbours: Np–Np +0.01 (4 at 7.84 Å), −0.05 (2 at 7.86 Å).", "All of one atom's couplings add up to: Np −0.04 meV. The model fades them out between 7 and 14 Å, and each sum is of the faded ones, though the chief couplings are given whole. Couplings that aren't listed change these sums markedly.", "Cooled in UppASD, the model ends in a spiral with a period of about 15 Å, 0.07 meV per spin below this order. In that state the Np–Np pairs at 7.84 Å that are parallel in this order have a mean cosine of +0.06, and the Np–Np pairs at 7.86 Å that are parallel in this order have a mean cosine of −0.99.", "In a classical Monte Carlo (UppASD) the cooled state orders at 0.11 K, against 0.37 K in mean field. That state isn't the collinear order that was calculated. Couplings from small turns may not hold so far from the calculated order, so they suggest only that turning some spins would lower it. The Curie–Weiss temperature is −0.17 K for these classical spins.", "In our tests this response put near neighbours' couplings up to about 4 meV too far in favour of the order that it started from. With couplings as weak as these, that can decide whether the order is stable, and raise its temperature and its magnons' energies and speeds.", "The remaining notes are on the crystal's structure and ground state.", "The magnetic order is undecided, since the lowest states are too close to rank with confidence.", "The gap depends on the order: in r²SCAN+rVV10 and on the same k-points, another state, with opposed spins and no net moment, has a gap that is 0.10 eV wider.", "The magnetic order is in doubt, since the runs that ranked the orders may have filled the orbitals differently."]}, "run_times": {"this_property": ["r²SCAN single point (12 atoms, 32 k-points, spin-polarised, light settings): 62 s on 4 vCPUs (Intel Xeon).", "r²SCAN single point with exchange couplings (12 atoms, 45 k-points, spin-polarised): 1.7 min on 32 vCPUs (AMD EPYC).", "UppASD, classical Heisenberg Monte Carlo temperature scan with the model's ground state (1 spin and 13 couplings per cell, supercells of some thousands of spins): 57 s on 16 vCPUs (AMD EPYC).", "Together these used 74 vCPU-minutes."]}}